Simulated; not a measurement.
{"formula": "Mo2Ru3Ga", "space_group": "P4/mmm", "property": "electric field gradients and quadrupole couplings", "method": {"name": "r²SCAN", "program": "dft", "known_error": "In our tests on 74 crystals, 83 quadrupole couplings of various elements lay typically 10% from the measured ones, and within 25% four times in five, though small ones can be far off."}, "notes": ["The gradients are for atoms at rest. Vzz is the tensor's principal value of largest size. A coupling is the size of eQVzz/h, for the isotope's tabulated quadrupole moment Q (Stone, IAEA, INDC(NDS)-0833, 2021). A site's number counts its element's sites in the structure's order."], "caution": "Some of these results are doubtful; see the notes after them.", "structure": {"cell": {"a": 2.887, "c": 10.241}, "sites": [["Mo", "2g", 0, 0, 0.1771], ["Ru", "1c", 0.5, 0.5, 0], ["Ru", "2h", 0.5, 0.5, 0.3439], ["Ga", "1b", 0, 0, 0.5]], "relaxed_in": "r²SCAN", "starting_structure": "a calculated one from the Alexandria database"}, "values": {"sites": {"Mo": {"Vzz_1e21_V_per_m2": 4.31, "asymmetry": 0.0, "isotope": "95Mo", "quadrupole_coupling_size_MHz": 2.29, "highest_NQR_line_MHz": 0.688}, "Ru1": {"Vzz_1e21_V_per_m2": 5.62, "asymmetry": 0.0, "isotope": "101Ru", "quadrupole_coupling_size_MHz": 62.5, "highest_NQR_line_MHz": 18.8}, "Ru2": {"Vzz_1e21_V_per_m2": 3.81, "asymmetry": 0.0, "isotope": "101Ru", "quadrupole_coupling_size_MHz": 42.4, "highest_NQR_line_MHz": 12.7}, "Ga": {"Vzz_1e21_V_per_m2": -2.22, "asymmetry": 0.0, "Vzz_axis": "along c", "isotope": "69Ga", "quadrupole_coupling_size_MHz": 9.18, "highest_NQR_line_MHz": 4.59}}}, "ground_state": {"method": "r²SCAN", "program": "dft", "energy_above_hull_meV_per_atom": 85, "magnetic_order": "none"}, "notes_on_the_results": {"notes": ["By Löwdin's projections, Ga's p orbital along the axis of Vzz holds 0.84 electrons, and the two across it 0.73 each on average. These counts move charge from anions to cations, so they compare only between sites with like neighbours, and to about 0.03 electron. In our tests an imbalance of under 0.2 electron followed the gradient poorly.", "At Mo, Ru1 and Ru2, a coarser mesh of k-points may change the gradient by up to a quarter, or by 0.04 × 10²¹ V/m² where it is small."]}, "run_times": {"this_property": ["r²SCAN single point with electric field gradients (6 atoms, 4,704 k-points): 8 s on 16 vCPUs (AMD EPYC).", "r²SCAN single point with electric field gradients (6 atoms, 2,312 k-points): 30 s on 4 vCPUs (Intel Xeon).", "r²SCAN single point (6 atoms, 1,014 k-points): 23 s on 4 vCPUs (Intel Xeon).", "Together these used 5.7 vCPU-minutes."]}}